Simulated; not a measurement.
{"formula": "Eu2Ni4GeSi3", "space_group": "P4mm", "property": "relaxed structure and formation energy", "method": {"name": "r²SCAN", "program": "dft", "known_error": "On alloys and other crystals with few anions or none in our tests, it missed measured formation enthalpies by 0.05 eV per atom and volumes by 1.5% on average. Its competing phases and elements may have used any of our builds. Put on one zero, their energies agreed within 0.13 meV per atom in nine of ten, but about one magnetic run in fifty ended in another state."}, "notes": ["A learned potential took the relaxation's first steps, and DFT finished it. No distortion of lower symmetry was looked for, except any that an order of spins or orbitals brings, so the crystal may be unstable against one.", "The hull is built from a list of measured and predicted phases of these elements, in the same method. Most of those were relaxed by a learned potential and then loosely by DFT, which in a few left the potential's cell as it was.", "In our tests the cohesive energies of 22 transition metals missed by 0.4 eV per atom on average, and a compound carries its elements' errors in proportion.", "The states at the Fermi level are averaged over about 0.1 eV.", "A label such as Eu1 counts that element's sites, in the structure's order.", "Our list of phases has no other structure of this formula, so none was compared.", "r²SCAN puts Eu's filled 4f levels too high, which narrows the gap of a compound of divalent Eu or closes it, and its volume can be 5% too small. It also binds trivalent Eu too weakly, by about 0.6 eV for each Eu atom beyond its usual error, in our test against measurement.", "r²SCAN can choose the wrong magnetic order in a metal."], "structure": {"cell": {"a": 4.025, "c": 9.793}, "sites": [["Eu", "1a", 0, 0, 0], ["Eu", "1b", 0.5, 0.5, 0.4967], ["Ni", "2c", 0.5, 0, 0.2471], ["Ni", "2c", 0.5, 0, 0.7548], ["Ge", "1a", 0, 0, 0.6282], ["Si", "1a", 0, 0, 0.3595], ["Si", "1b", 0.5, 0.5, 0.1315], ["Si", "1b", 0.5, 0.5, 0.8689]], "relaxed_in": "r²SCAN", "before_relaxation": {"source": "a guess, made by putting other elements into another crystal's structure, and relaxing or resizing it with learned potentials", "space_group": "P4mm", "cell": {"a": 4.025, "c": 9.788}, "sites": [["Eu", "1a", 0, 0, 0], ["Eu", "1b", 0.5, 0.5, 0.4957], ["Ni", "2c", 0.5, 0, 0.247], ["Ni", "2c", 0.5, 0, 0.7538], ["Ge", "1a", 0, 0, 0.6272], ["Si", "1a", 0, 0, 0.3596], ["Si", "1b", 0.5, 0.5, 0.1314], ["Si", "1b", 0.5, 0.5, 0.8684]]}}, "values": {"formation_energy_eV_per_atom": -0.666, "energy_above_hull_meV_per_atom": 16, "cohesive_energy_eV_per_atom": 4.75, "band_gap_eV": 0.0, "states_at_fermi_level_per_eV_per_atom": 0.89, "unenhanced_sommerfeld_coefficient_mJ_per_K2_per_mol_of_atoms": 2.1, "density_g_per_cm3": 7.28, "volume_Å3_per_atom": 15.87, "magnetic_order": "antiferromagnetic", "kind_of_order_is_decided_in_this_method": true, "net_moment_μB_per_formula_unit": 0.0, "dimensions_of_bonding": 3, "is_polar": true, "nearest_neighbours_Å": {"Ni–Si": 2.29, "Ni–Ge": 2.36, "Eu–Ge": 3.12, "Eu–Si": 3.12}, "neighbours": {"Eu1": "8 Si at 3.12 Å and 8 Ni (4 at 3.13 and 4 at 3.15 Å) [1 more Si at 3.52 Å]", "Eu2": "4 Ge at 3.12 Å, 4 Si at 3.15 Å and 8 Ni (4 at 3.17 and 4 at 3.23 Å) [2 more Si at 3.58 to 3.65 Å]", "Ni1": "4 Si (2 at 2.29 and 2 at 2.31 Å), 4 Ni at 2.85 Å and 4 Eu (2 at 3.15 and 2 at 3.17 Å)", "Ni2": "2 Si at 2.30 Å, 2 Ge at 2.36 Å, 4 Ni at 2.85 Å and 4 Eu (2 at 3.13 and 2 at 3.23 Å)", "Ge": "4 Ni at 2.36 Å, 1 Si at 2.63 Å and 4 Eu at 3.12 Å [1 more Eu at 3.64 Å]", "Si1": "4 Ni at 2.29 Å, 1 Ge at 2.63 Å and 4 Eu at 3.15 Å [1 more Eu at 3.52 Å]", "Si2 and Si3": "4 Ni at 2.30 to 2.31 Å, 1 Si at 2.57 Å and 4 Eu at 3.12 Å [1 more Eu at 3.58 to 3.65 Å]"}, "lowest_mixture_of_other_formulas": [{"formula": "EuNi5Si3", "space_group": "Cmcm", "share_of_atoms": 0.45, "formation_energy_eV_per_atom": -0.637, "structure_is_by_analogy": true}, {"formula": "EuNi2Si2", "space_group": "I4/mmm", "share_of_atoms": 0.25, "formation_energy_eV_per_atom": -0.69, "structure_is_from": "the Materials Project"}, {"formula": "EuNiGeSi", "space_group": "Cmcm", "share_of_atoms": 0.2, "formation_energy_eV_per_atom": -0.712, "structure_is_by_analogy": true}, {"formula": "EuGe", "space_group": "Cmcm", "share_of_atoms": 0.1, "formation_energy_eV_per_atom": -0.809, "structure_is_from": "the Materials Project"}], "energy_above_that_mixture_meV_per_atom": 16}, "notes_on_the_results": {"notes": ["The formation energy is relative to distorted bcc Eu (antiferromagnetic in r²SCAN), ferromagnetic fcc Ni, diamond Ge and diamond Si.", "The relaxed crystal is itself among the listed phases, one built by analogy with a form of Eu₂Co₄GeSi₃."]}, "run_times": {"relaxation_and_ground_state": ["The learned potential PET-OMat, first guess at the structure, which DFT may not use (10 atoms): 12 s on 4 vCPUs (AMD EPYC).", "r²SCAN single point, 6 runs (spin-polarised): from 22 s (10 atoms, 64 k-points) to 77 s (20 atoms, 98 k-points, light settings) on 4 vCPUs (Intel Xeon), summing to 4.2 min.", "r²SCAN single point, 9 runs (spin-polarised): from 23 s (20 atoms, 108 k-points, light settings) to 76 s (40 atoms, 144 k-points) on 16 vCPUs (Intel Xeon), summing to 7.0 min.", "r²SCAN relaxation, 3 runs (spin-polarised): from 28 s (10 atoms, 256 k-points, 5 steps) to 1.8 min (20 atoms, 288 k-points, 4 steps) on 16 vCPUs (Intel Xeon), summing to 2.7 min.", "r²SCAN single point with band energies (20 atoms, 288 k-points, bands at 143 k-points, spin-polarised): 2.8 min on 16 vCPUs (Intel Xeon).", "Together these used 3.6 vCPU-hours."]}}